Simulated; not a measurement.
{"title": "W dissolved in Ta₂N", "series": ["Guests in Ta₂N, between the sites", "Guests in Ta₂N, on the Ta site", "W in conducting nitrides, between the sites", "W in conducting nitrides, on a metal's site"], "method": "Plane-wave PAW DFT in our DFT code, in a neutral periodic cell of the ideal crystal, of fixed size, at 0 K, with no zero-point energy or spin–orbit coupling. The learned potential PET-OMat-S 1.0 proposed starting structures, and gives none of the values. r²SCAN relaxed them with quicker settings: a 2×2×2 k-mesh, a smearing of 0.2 eV, coarser grids, larger cores for a host's late metals, and plane waves that fade out around 390 eV. r²SCAN's energies are single points at those structures, on a 6×6×6 mesh (interpolated from a coarser one) with that cutoff at 510 eV and a search for lower electronic and magnetic states, and are extrapolated from a smearing of 0.1 eV to none. PBEsol, RPBE and optB86b-vdW gave single points on the coarse mesh, with spin only where r²SCAN has moments and with those structures stretched to each one's own lattice, and take r²SCAN's correction for the mesh. Tantalum has 13 valence electrons.", "definitions": "A solution energy is that of putting one guest atom in the crystal, and is positive where that costs energy. The guest comes from body-centred cubic W. A removed host atom goes to a reservoir at either of two limits. Each is where the host meets that pure element (body-centred cubic Ta; N₂ gas) or, if that comes first, where the other element's vacancies cost nothing. Each method has its own limits, which are named as in r²SCAN. These are outer bounds, which ignore antisites, the host's other compounds and any that the guest would form. A relaxation volume is by how much the defect would swell the crystal at a fixed shape (which the bulk modulus also assumes), from the cell's pressure. The strain energy is roughly what that swelling would take off the solution energy, and hasn't been taken off. A route's highest saddle includes the making of any vacancy, and so is its activation energy in equilibrium, along its easiest direction. Routes and sites that aren't listed aren't compared, and may be lower.", "known_errors": "These solution energies haven't been checked against measurements. Interstitials' barriers in compounds haven't been checked against measurements. In compounds, activation energies were on average 51% off the measured ones, and 9 of 10 were too high. That misses our mark for the values. In tests, a final mesh 1.6 times as dense moved 9 solution energies by 0.03 eV on average (0.9% of their size, and 0.06 eV at most). Cells of twice the size moved 15 solution energies by 0.05 eV on average (1.4% of their size, and 0.19 eV at most). VASP in our DFT code's place moved 9 solution energies by 0.01 eV on average (0.3% of their size, and 0.03 eV at most).", "host": {"name": "Ta₂N", "structure": "ε-Fe₂N type, a hexagonal metal with half its octahedral holes filled", "space_group": "P-31m (162)", "r²SCAN lattice constants, Å": [5.29, 5.29, 4.931], "r²SCAN bulk modulus, GPa": 298, "supercell": "108 sites, at least 11.67 Å from their images", "formation energy, eV per atom": {"r²SCAN": -1.03, "PBEsol": -1.06, "RPBE": -0.78, "optB86b-vdW": -1.03}, "r²SCAN mean Bader charges, e": {"Ta": 0.93, "N": -1.86}, "r²SCAN chemical potentials, in eV from the pure elements'": {"Ta-rich": {"Ta": 0.0, "N": -3.09}, "N-rich": {"Ta": -1.54, "N": 0.0}}}, "sites": {"on the Ta site": {"solution energy, eV": {"against pure Ta": {"r²SCAN": 1.42, "PBEsol": 1.27, "RPBE": 1.29, "optB86b-vdW": 1.27}, "Ta-rich": {"r²SCAN": 1.42, "PBEsol": 1.27, "RPBE": 1.29, "optB86b-vdW": 1.27}, "N-rich": {"r²SCAN": -0.12, "PBEsol": -0.31, "RPBE": 0.11, "optB86b-vdW": -0.28}}, "agreement": "r²SCAN, PBEsol, RPBE and optB86b-vdW put its value against pure Ta from 1.27 to 1.42 eV, a spread of 11% of r²SCAN's value.", "in r²SCAN": {"guest's nearest atoms' distances, Å": {"N": [2.1, 2.15, 2.16]}, "guest's Bader charge, e": 0.32, "guest's Bader volume, Å³": 16.9, "guest's moment, μB": 0.0, "relaxation volume, Å³": -1.7, "those distances in the perfect crystal, Å": {"N": [2.14, 2.16, 2.16]}, "guest's distance from the site, Å": 0.05, "largest move of a host atom, Å": 0.03, "strain energy of the fixed cell, eV": 0.0, "atoms around the guest (x y z from it, Å)": "N 1.70 0.00 1.22; N -0.91 1.52 -1.23; N -0.91 -1.52 -1.23; Ta 0.82 1.52 2.44; Ta 0.82 -1.52 2.44; Ta 2.59 -1.51 0.01; Ta 2.59 1.51 0.01; Ta 0.84 1.52 -2.48; Ta 0.84 -1.52 -2.48; Ta -0.05 -3.03 0.03; Ta -0.05 3.03 0.03; Ta -1.80 0.00 2.45; Ta -1.81 0.00 -2.48; Ta -2.67 -1.52 0.01; Ta -2.67 1.52 0.01"}}, "added, as an interstitial": {"solution energy, eV": {"r²SCAN": 7.93, "PBEsol": 7.92, "RPBE": 7.68, "optB86b-vdW": 7.66}, "agreement": "r²SCAN, PBEsol, RPBE and optB86b-vdW put it from 7.66 to 7.93 eV, a spread of 3% of r²SCAN's value.", "in r²SCAN": {"form": "The guest lies off the sites, 1.18 Å from the nearest. Empty or shared sites: N (1.2 Å from the guest), Ta (1.5 Å from the guest). An atom of Ta (2.3 Å from the guest) lies off the sites, 2.09 Å from an atom of N. An atom of N (3.5 Å from the guest) lies off the sites, 2.14 Å from an atom of Ta.", "guest's nearest atoms' distances, Å": {"Ta": [2.28, 2.34, 2.45, 2.81, 2.84, 2.92]}, "guest's Bader charge, e": -1.05, "guest's Bader volume, Å³": 19.1, "guest's moment, μB": 0.0, "relaxation volume, Å³": 21.7, "atoms around the guest (x y z from it, Å)": "Ta -2.21 -0.43 0.36; Ta 1.57 1.74 -0.07; Ta 1.61 -1.83 0.27; Ta -0.57 1.47 -2.32; Ta -0.66 -1.58 -2.27; Ta -0.62 1.40 2.49; Ta -0.60 -1.62 2.51; Ta 2.03 -0.12 -2.28; N -2.49 1.43 1.36; Ta 2.01 -0.08 2.49; Ta -1.47 2.88 0.10; N 0.30 3.07 -1.17; N -2.53 -1.74 -1.22; N 0.29 -3.17 1.31", "strain energy of the fixed cell, eV": 0.31}}}, "compared": {"Ta-rich": {"lowest of these sites": {"r²SCAN": "Ta site", "PBEsol": "Ta site", "RPBE": "Ta site", "optB86b-vdW": "Ta site"}, "each route's highest saddle over the guest on its lowest site, eV": {"as an interstitial": {"r²SCAN": 8.65, "PBEsol": 8.65, "RPBE": 8.35, "optB86b-vdW": 8.37}, "by Ta vacancies": {"r²SCAN": 6.03, "PBEsol": 6.38, "RPBE": 5.53, "optB86b-vdW": 6.11}}, "lowest of these routes": {"r²SCAN": "by Ta vacancies", "PBEsol": "by Ta vacancies", "RPBE": "by Ta vacancies", "optB86b-vdW": "by Ta vacancies"}}, "N-rich": {"lowest of these sites": {"r²SCAN": "Ta site", "PBEsol": "Ta site", "RPBE": "Ta site", "optB86b-vdW": "Ta site"}, "each route's highest saddle over the guest on its lowest site, eV": {"as an interstitial": {"r²SCAN": 10.2, "PBEsol": 10.24, "RPBE": 9.52, "optB86b-vdW": 9.91}, "by Ta vacancies": {"r²SCAN": 4.49, "PBEsol": 4.8, "RPBE": 4.36, "optB86b-vdW": 4.56}}, "lowest of these routes": {"r²SCAN": "by Ta vacancies", "PBEsol": "by Ta vacancies", "RPBE": "by Ta vacancies", "optB86b-vdW": "by Ta vacancies"}}}, "run_times": ["r²SCAN relaxation of the perfect supercell, in our DFT code (108 atoms): 62 s on 16 vCPUs (AMD EPYC).", "r²SCAN single points at the full cutoff, on the fine mesh with a search for lower electronic states, and on the coarse mesh, in our DFT code, 7 runs (108 to 109 atoms): 356 to 597 s each on 32 vCPUs (AMD EPYC, Intel Xeon).", "single points in PBEsol, RPBE, optB86b-vdW, in our DFT code, 2 runs (108 atoms): 112 to 204 s each on 8 vCPUs (AMD EPYC).", "relaxations of a reference crystal or molecule in each functional, in our DFT code, 8 runs (1 to 9 atoms): 5 to 60 s each on 8 vCPUs (AMD EPYC).", "a search for single sites' forms with the learned potential PET-OMat-S 1.0, which only proposes structures (108 atoms): 70 s on 4 vCPUs (AMD EPYC).", "r²SCAN relaxations of one site, in our DFT code (108 atoms): 300 s on 8 vCPUs (AMD EPYC).", "a search for forms and paths with the learned potential PET-OMat-S 1.0, which only proposes structures, 2 runs (109 atoms): 1,385 to 2,324 s each on 8 vCPUs (AMD EPYC, Intel Xeon).", "a stretch of the search for the lowest path, which is many r²SCAN relaxations and elastic bands, in our DFT code, 8 runs (109 atoms): 3 to 3,380 s each on 16 vCPUs (AMD EPYC).", "r²SCAN single points at the full cutoff, on the fine mesh with a search for lower electronic states, and on the coarse mesh, in our DFT code (109 atoms): 36 s on one H100.", "single points in PBEsol, RPBE, optB86b-vdW, in our DFT code (109 atoms): 32 s on one H100.", "single points in HSE06, in our DFT code (109 atoms): 64 s on one H100."]}